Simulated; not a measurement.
{"material": "BiAlO₃/CaHf₀.₂₅Ti₀.₇₅O₃ on BiAlO₃(001)", "family": "junctions of perovskite oxides", "design": {"substrate": "BiAlO3", "face": "001", "first": "BiAlO3", "second": "CaHf0.25Ti0.75O3"}, "junction": "BiAlO₃/CaHf₀.₂₅Ti₀.₇₅O₃ on BiAlO₃(001)", "structure": "perovskite", "substrate": "BiAlO₃", "face": "(001)", "method": {"program": "dft", "version": "0.2.0 for most permittivities and relaxations of superlattices", "settings": "PAW at 520 eV. Each layer is relaxed in r²SCAN as a strained bulk crystal. Its band edges are those of a dielectric-dependent hybrid, which is PBE0 with its share of exact exchange set once to the inverse of the layer's electronic permittivity in r²SCAN. r²SCAN adds the shifts from a finer k-mesh and from spin–orbit coupling. The potentials at the atoms of an r²SCAN superlattice line up the two layers, whose middles are held while the interfaces relax, and the barriers are the mean of its two interfaces'."}, "check_against_measurements": {"summary": "The barrier for holes was compared with five measured junctions (Schafranek et al., 2011; Treske et al., 2015; Baniecki et al., 2017; Kim et al., 2019; Hoffmann et al., 2026), which are too few for a verdict. Two of the five are photoemission values that their authors think 0.3 and 0.4 eV too small, and two more junctions were left out since laboratories disagree. Its mean error was 0.58 eV in a value, more than the measured values' mean size of 0.34 eV, and 0.43 eV in a change between two junctions, which beats predicting no change (0.73 eV) only through one of the five. Two barriers calculated as 1.1 eV were measured as 0.16 and 0.30 eV, and one calculated as −0.54 eV as 0.15 eV. HSE06, which hadn't been chosen beforehand, did better on the same five, with 0.37 eV in a value and 0.16 eV in a change. The barrier for electrons did worse than predicting no change, with a mean error of 1.2 eV on six junctions, whose values were derived from valence offsets and gaps, or from tunnelling fits that their authors call underestimates (Kim et al., 2017 and 2019; Cho et al., 2021). Alloys and the gaps are unchecked.", "properties": {"barrier for holes": {"bar": "missed, with too few cases, an error in a change of 0.43 eV, against a bar of 0.35 and 0.73 for predicting no change, and an error in a value of 0.58 eV, against a bar of 0.17", "least_change_taken_as_resolved": "0.75 eV"}}, "failed": {"barrier for electrons": "an error in a change of 0.83 eV, against a bar of 0.13 and 0.27 for predicting no change"}}, "warnings": "An alloy is one small ordered cell, the interfaces are undoped, and the atoms don't vibrate. Whether a layer could be grown, or would relax its strain, separate or take another structure, is untested. Each bulk layer keeps a centre of inversion, so a ferroelectric is calculated unpolarised. The superlattice's free planes can polarise. In five junctions with a titanate, barring their moves in the plane changed the r²SCAN line-up by up to 0.05 eV. Relaxed in the DFT code's r²SCAN, eleven alloys' lattice constants lay from 0.1% below to 0.8% above the interpolated ones, so an alloy's strains can be out by that much. Two B cations in equal amounts are in rock-salt order, whose gap may be far from a random alloy's. The layers share an AO plane at one interface and a BO₂ plane at the other, and the barriers are the mean of the two. Those planes leave no charge even where the cations' valences differ, so any electron gas is left out.", "definitions": "The barrier for electrons is the second layer's conduction edge less the first's, and that for holes is the first's valence edge less the second's. Of the four methods, the last is the result, and the only one that the check against measurements speaks of. The substrate only sets the lattice in the plane. Strain is positive under tension, against a lattice that in an alloy is interpolated linearly between calculated ones.", "barriers_from_the_first_layer_into_the_second_eV": {"r²SCAN": {"electrons": -0.926, "holes": 0.863}, "HSE06": {"electrons": -0.504, "holes": 0.989}, "dielectric-dependent hybrid": {"electrons": -0.498, "holes": 1.088}, "that hybrid with spin–orbit coupling": {"electrons": 0.084, "holes": 1.041}}, "calculated_alignment": "between straddling and staggered, as one barrier is under 0.1 eV", "layers": [{"material": "BiAlO₃", "is_an_ordered_model_of_an_alloy": false, "strains_along_the_cell_vectors_in_the_plane_percent": [0.0, 0.0], "principal_strains_in_the_plane_percent": [0.0, 0.0], "strain_along_the_growth_percent": -0.19, "mean_bonds_A": {"Al–O": 1.921}, "mean_B_O_B_angles_degrees": {"in the plane": 159.6, "across the plane": 159.1}, "electronic_permittivity_r2scan": 6.09, "share_of_exact_exchange": 0.164, "orbitals_of_the_edges_r2scan": {"valence": {"O 2s": 0.009, "O 2p": 0.839, "Bi 6s": 0.131, "Bi 6p": 0.014}, "conduction": {"O 2s": 0.128, "O 2p": 0.141, "Al 3s": 0.007, "Bi 6p": 0.723}}, "gap_eV": {"r²SCAN": 2.832, "HSE06": 3.427, "dielectric-dependent hybrid": 3.518, "that hybrid with spin–orbit coupling": 2.973}, "structure_before_relaxing_A": {"symbols": ["O", "O", "O", "O", "O", "O", "O", "O", "O", "O", "O", "O", "Al", "Al", "Al", "Al", "Bi", "Bi", "Bi", "Bi"], "cell": [[5.35, 0.0, 0.0], [0.0, 5.35, 0.0], [0.0, 0.0, 7.565]], "positions": [[1.20375, 1.47125, -0.189151], [3.87875, 1.20375, 0.189151], [1.47125, 4.14625, -0.189151], [4.14625, 3.87875, 0.189151], [0.267463, 0.0, 1.89125], [2.407537, 2.675, 1.89125], [1.20375, 1.47125, 3.971651], [3.87875, 1.20375, 3.593349], [1.47125, 4.14625, 3.971651], [4.14625, 3.87875, 3.593349], [-0.267463, 0.0, 5.67375], [2.942463, 2.675, 5.67375], [0.0, 0.0, 0.0], [2.675, 2.675, 0.0], [0.0, 0.0, 3.7825], [2.675, 2.675, 3.7825], [2.675, 0.0, 1.89125], [0.0, 2.675, 1.89125], [2.675, 0.0, 5.67375], [0.0, 2.675, 5.67375]]}, "structure_after_relaxing_A": {"symbols": ["O", "O", "O", "O", "O", "O", "O", "O", "O", "O", "O", "O", "Al", "Al", "Al", "Al", "Bi", "Bi", "Bi", "Bi"], "cell": [[5.35, 0.0, 0.0], [0.0, 5.35, 0.0], [0.0, 0.0, 7.550811]], "positions": [[1.175559, 1.497619, 7.298519], [3.850559, 1.177381, 0.252291], [1.499441, 4.172619, 7.298519], [4.174441, 3.852381, 0.252291], [0.338958, 0.077203, 1.887703], [2.336042, 2.752203, 1.887703], [1.175559, 1.497619, 4.027697], [3.850559, 1.177381, 3.523114], [1.499441, 4.172619, 4.027697], [4.174441, 3.852381, 3.523114], [5.011042, -0.077203, 5.663108], [3.013958, 2.597797, 5.663108], [0.0, 0.0, 0.0], [2.675, 2.675, 0.0], [0.0, 0.0, 3.775405], [2.675, 2.675, 3.775405], [2.707446, -0.194216, 1.887703], [-0.032446, 2.480784, 1.887703], [2.642554, 0.194216, 5.663108], [0.032446, 2.869216, 5.663108]]}}, {"material": "CaHf₀.₂₅Ti₀.₇₅O₃", "is_an_ordered_model_of_an_alloy": true, "strains_along_the_cell_vectors_in_the_plane_percent": [-2.03, -2.03], "principal_strains_in_the_plane_percent": [-2.03, -2.03], "strain_along_the_growth_percent": 1.54, "mean_bonds_A": {"Hf–O": 2.043, "Ti–O": 1.951}, "mean_B_O_B_angles_degrees": {"in the plane": 150.3, "across the plane": 155.1}, "electronic_permittivity_r2scan": 5.17, "share_of_exact_exchange": 0.193, "orbitals_of_the_edges_r2scan": {"valence": {"O 2p": 0.987}, "conduction": {"O 2p": 0.016, "Hf 5d": 0.011, "Ti 3d": 0.973}}, "gap_eV": {"r²SCAN": 2.769, "HSE06": 3.912, "dielectric-dependent hybrid": 4.108, "that hybrid with spin–orbit coupling": 4.099}, "structure_before_relaxing_A": {"symbols": ["O", "O", "O", "O", "O", "O", "O", "O", "O", "O", "O", "O", "Hf", "Ti", "Ti", "Ti", "Ca", "Ca", "Ca", "Ca"], "cell": [[5.35, 0.0, 0.0], [0.0, 5.35, 0.0], [0.0, 0.0, 7.818745]], "positions": [[1.20375, 1.47125, -0.195469], [3.87875, 1.20375, 0.195469], [1.47125, 4.14625, -0.195469], [4.14625, 3.87875, 0.195469], [0.267499, 0.0, 1.954686], [2.407501, 2.675, 1.954686], [1.20375, 1.47125, 4.104842], [3.87875, 1.20375, 3.713904], [1.47125, 4.14625, 4.104842], [4.14625, 3.87875, 3.713904], [-0.267499, 0.0, 5.864059], [2.942499, 2.675, 5.864059], [0.0, 0.0, 0.0], [2.675, 2.675, 0.0], [0.0, 0.0, 3.909373], [2.675, 2.675, 3.909373], [2.675, 0.0, 1.954686], [0.0, 2.675, 1.954686], [2.675, 0.0, 5.864059], [0.0, 2.675, 5.864059]]}, "structure_after_relaxing_A": {"symbols": ["O", "O", "O", "O", "O", "O", "O", "O", "O", "O", "O", "O", "Hf", "Ti", "Ti", "Ti", "Ca", "Ca", "Ca", "Ca"], "cell": [[5.35, 0.0, 0.0], [0.0, 5.35, 0.0], [-0.02211, 0.028945, 7.841732]], "positions": [[1.04832, 1.716634, 7.493444], [3.648229, 1.061962, 0.332302], [1.679662, 4.316983, 7.509429], [4.27957, 3.66231, 0.348287], [0.417726, 0.121513, 2.022247], [2.25455, 2.788415, 1.980162], [1.102181, 1.576787, 4.232987], [3.778279, 1.129291, 3.612966], [1.549611, 4.249654, 4.228766], [4.22571, 3.802158, 3.608745], [4.910165, -0.092568, 5.819485], [3.073341, 2.59053, 5.86157], [0.0, 0.0, 0.0], [2.675, 2.675, 0.0], [-0.011055, 0.014472, 3.920866], [2.663945, 2.689472, 3.920866], [2.707592, -0.221112, 2.01667], [-0.040712, 2.481031, 2.032472], [2.620299, 0.250057, 5.825062], [0.018602, 2.897914, 5.80926]]}}], "superlattice": {"thicknesses_A": {"BiAlO₃": 20.8, "CaHf₀.₂₅Ti₀.₇₅O₃": 25.5}, "atoms_held": [1, 3, 6, 8, 11, 14, 17, 20, 23, 26, 29, 31, 34, 36, 39, 42, 45, 48, 51, 53, 56, 59, 63, 66, 70, 73, 76, 79, 82, 85, 89, 92, 95, 98, 102, 105, 108, 111, 115, 118], "structure_before_relaxing_A": {"symbols": ["O", "O", "O", "O", "O", "O", "O", "O", "O", "O", "O", "O", "O", "O", "O", "O", "O", "O", "O", "O", "O", "O", "O", "O", "O", "O", "O", "O", "O", "O", "O", "O", "O", "Al", "Al", "Al", "Al", "Al", "Al", "Al", "Al", "Al", "Al", "Al", "Bi", "Bi", "Bi", "Bi", "Bi", "Bi", "Bi", "Bi", "Bi", "Bi", "Bi", "O", "O", "O", "O", "O", "O", "O", "O", "O", "O", "O", "O", "O", "O", "O", "O", "O", "O", "O", "O", "O", "O", "O", "O", "O", "O", "O", "O", "O", "O", "O", "O", "O", "O", "O", "O", "O", "O", "O", "Hf", "Hf", "Hf", "Ti", "Ti", "Ti", "Ti", "Ti", "Ti", "Ti", "Ti", "Ti", "Ti", "Ca", "Ca", "Ca", "Ca", "Ca", "Ca", "Ca", "Ca", "Ca", "Ca", "Ca", "Ca", "Ca"], "cell": [[5.35, 0.0, 0.0], [0.0, 5.35, 0.0], [-0.071858, 0.094071, 46.250359]], "positions": [[1.103702, 1.59169, 45.998067], [1.175559, 1.497619, 7.298519], [1.175559, 1.497619, 14.84933], [3.850559, 1.177381, 7.803102], [3.850559, 1.177381, 15.353913], [1.427584, 4.26669, 45.998067], [1.499441, 4.172619, 7.298519], [1.499441, 4.172619, 14.84933], [4.174441, 3.852381, 7.803102], [4.174441, 3.852381, 15.353913], [0.338958, 0.077203, 1.887703], [0.338958, 0.077203, 9.438514], [0.338958, 0.077203, 16.989325], [2.336042, 2.752203, 1.887703], [2.336042, 2.752203, 9.438514], [2.336042, 2.752203, 16.989325], [1.175559, 1.497619, 4.027697], [1.175559, 1.497619, 11.578508], [1.175559, 1.497619, 19.129319], [3.850559, 1.177381, 3.523114], [3.850559, 1.177381, 11.073925], [3.850559, 1.177381, 18.624736], [1.499441, 4.172619, 4.027697], [1.499441, 4.172619, 11.578508], [1.499441, 4.172619, 19.129319], [4.174441, 3.852381, 3.523114], [4.174441, 3.852381, 11.073925], [4.174441, 3.852381, 18.624736], [5.011042, 5.272797, 5.663108], [5.011042, 5.272797, 13.213919], [3.013958, 2.597797, 5.663108], [3.013958, 2.597797, 13.213919], [3.013958, 2.597797, 20.76473], [-0.0, -0.0, 0.0], [-0.0, 5.35, 7.550811], [-0.0, 5.35, 15.101622], [2.675, 2.675, 7.550811], [2.675, 2.675, 15.101622], [-0.0, 5.35, 3.775405], [-0.0, 5.35, 11.326216], [-0.0, 5.35, 18.877027], [2.675, 2.675, 3.775405], [2.675, 2.675, 11.326216], [2.675, 2.675, 18.877027], [2.707446, 5.155784, 1.887703], [2.707446, 5.155784, 9.438514], [2.707446, 5.155784, 16.989325], [5.317554, 2.480784, 1.887703], [5.317554, 2.480784, 9.438514], [5.317554, 2.480784, 16.989325], [2.642554, 0.194216, 5.663108], [2.642554, 0.194216, 13.213919], [0.032446, 2.869216, 5.663108], [0.032446, 2.869216, 13.213919], [0.032446, 2.869216, 20.76473], [1.064902, 1.694925, 22.376875], [1.042792, 1.72387, 30.218607], [1.020682, 1.752815, 38.060339], [3.642701, 1.069198, 23.057465], [3.620591, 1.098143, 30.899197], [3.598481, 1.127088, 38.740929], [3.648229, 1.061962, 0.332302], [1.696244, 4.295274, 22.39286], [1.674134, 4.324219, 30.234592], [1.652024, 4.353164, 38.076324], [4.274042, 3.669546, 23.07345], [4.251932, 3.698491, 30.915182], [4.229822, 3.727436, 38.756914], [4.27957, 3.66231, 0.348287], [0.412198, 0.128749, 24.74741], [0.390088, 0.157694, 32.589142], [0.367978, 0.186639, 40.430874], [2.249022, 2.795651, 24.705325], [2.226912, 2.824596, 32.547057], [2.204802, 2.853541, 40.388789], [1.096653, 1.584023, 26.95815], [1.074543, 1.612968, 34.799882], [1.052433, 1.641913, 42.641614], [3.772751, 1.136527, 26.338129], [3.750641, 1.165472, 34.179861], [3.728531, 1.194417, 42.021593], [1.544083, 4.25689, 26.953929], [1.521973, 4.285835, 34.795661], [1.499863, 4.31478, 42.637393], [4.220182, 3.809394, 26.333908], [4.198072, 3.838339, 34.17564], [4.175962, 3.867284, 42.017372], [4.926747, 5.235723, 20.702916], [4.904637, 5.264668, 28.544648], [4.882527, 5.293613, 36.38638], [4.860417, 5.322558, 44.228112], [3.067813, 2.597766, 28.586733], [3.045703, 2.626711, 36.428465], [3.023593, 2.655656, 44.270197], [-0.005528, 5.357236, 22.725163], [-0.027638, 5.386181, 30.566895], [-0.049748, 5.415126, 38.408627], [2.669472, 2.682236, 22.725163], [2.647362, 2.711181, 30.566895], [2.625252, 2.740126, 38.408627], [2.675, 2.675, 0.0], [-0.016583, 5.371708, 26.646029], [-0.038693, 5.400653, 34.487761], [-0.060803, 5.429598, 42.329493], [2.658417, 2.696708, 26.646029], [2.636307, 2.725653, 34.487761], [2.614197, 2.754598, 42.329493], [2.702064, 5.136124, 24.741833], [2.679954, 5.165069, 32.583565], [2.657844, 5.194014, 40.425297], [5.30376, 2.488267, 24.757635], [5.28165, 2.517212, 32.599367], [5.25954, 2.546157, 40.441099], [2.636881, 0.228348, 20.708493], [2.614771, 0.257293, 28.550225], [2.592661, 0.286238, 36.391957], [2.570551, 0.315183, 44.233689], [0.013074, 2.90515, 28.534423], [-0.009036, 2.934095, 36.376155], [-0.031146, 2.96304, 44.217887]]}, "structure_after_relaxing_A": {"symbols": ["O", "O", "O", "O", "O", "O", "O", "O", "O", "O", "O", "O", "O", "O", "O", "O", "O", "O", "O", "O", "O", "O", "O", "O", "O", "O", "O", "O", "O", "O", "O", "O", "O", "Al", "Al", "Al", "Al", "Al", "Al", "Al", "Al", "Al", "Al", "Al", "Bi", "Bi", "Bi", "Bi", "Bi", "Bi", "Bi", "Bi", "Bi", "Bi", "Bi", "O", "O", "O", "O", "O", "O", "O", "O", "O", "O", "O", "O", "O", "O", "O", "O", "O", "O", "O", "O", "O", "O", "O", "O", "O", "O", "O", "O", "O", "O", "O", "O", "O", "O", "O", "O", "O", "O", "O", "Hf", "Hf", "Hf", "Ti", "Ti", "Ti", "Ti", "Ti", "Ti", "Ti", "Ti", "Ti", "Ti", "Ca", "Ca", "Ca", "Ca", "Ca", "Ca", "Ca", "Ca", "Ca", "Ca", "Ca", "Ca", "Ca"], "cell": [[5.35, 0.0, 0.0], [0.0, 5.35, 0.0], [-0.071858, 0.094071, 46.250359]], "positions": [[1.06174, 1.609874, 45.926411], [1.175559, 1.497619, 7.298519], [1.188248, 1.490632, 14.846568], [3.850559, 1.177381, 7.803102], [3.872663, 1.195797, 15.353328], [1.464547, 4.328383, 45.927659], [1.499441, 4.172619, 7.298519], [1.504314, 4.176802, 14.850922], [4.174441, 3.852381, 7.803102], [4.179617, 3.853877, 15.328431], [0.372541, 0.072689, 1.852105], [0.338958, 0.077203, 9.438514], [0.341728, 0.067141, 16.977612], [2.334509, 2.755497, 1.889566], [2.336042, 2.752203, 9.438514], [2.367427, 2.777388, 16.978709], [1.187355, 1.488718, 4.029439], [1.175559, 1.497619, 11.578508], [1.168326, 1.514401, 19.107737], [3.861684, 1.176578, 3.492119], [3.850559, 1.177381, 11.073925], [3.870078, 1.20257, 18.591295], [1.517019, 4.181065, 4.017356], [1.499441, 4.172619, 11.578508], [1.521904, 4.193088, 19.103181], [4.196661, 3.837536, 3.508616], [4.174441, 3.852381, 11.073925], [4.196998, 3.836766, 18.653634], [5.015118, 5.266022, 5.653278], [5.011042, 5.272797, 13.213919], [3.020554, 2.604979, 5.656623], [3.013958, 2.597797, 13.213919], [3.049463, 2.572208, 20.775874], [0.007883, -0.007451, -0.093967], [0.0, 5.35, 7.550811], [-0.00761, 5.347466, 15.09215], [2.675, 2.675, 7.550811], [2.673423, 2.674926, 15.094189], [0.004181, 5.347721, 3.75561], [0.0, 5.35, 11.326216], [0.002409, 5.353066, 18.857842], [2.674854, 2.672638, 3.772946], [2.675, 2.675, 11.326216], [2.662621, 2.673287, 18.874219], [2.684232, 5.151977, 1.862522], [2.707446, 5.155784, 9.438514], [2.639839, 5.126249, 16.999728], [5.280751, 2.46743, 1.848539], [5.317554, 2.480784, 9.438514], [5.251199, 2.462908, 16.949549], [2.621401, 0.184233, 5.660017], [2.642554, 0.194216, 13.213919], [0.017968, 2.868516, 5.648915], [0.032446, 2.869216, 13.213919], [-0.014556, 2.807826, 20.583246], [1.0433, 1.742383, 22.473894], [1.042792, 1.72387, 30.218607], [1.024051, 1.745654, 38.050502], [3.675577, 1.105924, 23.0935], [3.620591, 1.098143, 30.899197], [3.586457, 1.126331, 38.74459], [3.864233, 1.139298, 0.228574], [1.752346, 4.352207, 22.45681], [1.674134, 4.324219, 30.234592], [1.644353, 4.346865, 38.075714], [4.26847, 3.700322, 23.127189], [4.251932, 3.698491, 30.915182], [4.224189, 3.720047, 38.760295], [4.238675, 3.835809, 0.20317], [0.424464, 0.130581, 24.770757], [0.390088, 0.157694, 32.589142], [0.347985, 0.196266, 40.446762], [2.250752, 2.801044, 24.731831], [2.226912, 2.824596, 32.547057], [2.192986, 2.8559, 40.398215], [1.106867, 1.582306, 26.978345], [1.074543, 1.612968, 34.799882], [1.020676, 1.681595, 42.64579], [3.781764, 1.142955, 26.352044], [3.750641, 1.165472, 34.179861], [3.70137, 1.204675, 42.053732], [1.5476, 4.254365, 26.976074], [1.521973, 4.285835, 34.795661], [1.500831, 4.340017, 42.640311], [4.223619, 3.81234, 26.348196], [4.198072, 3.838339, 34.17564], [4.158735, 3.88375, 42.057697], [4.991706, 5.332587, 20.714156], [4.902927, 5.264025, 28.552851], [4.882527, 5.293613, 36.38638], [4.9133, 5.362088, 44.288722], [3.075135, 2.59886, 28.598206], [3.045703, 2.626711, 36.428465], [2.980278, 2.674622, 44.269961], [0.01029, 5.344367, 22.740951], [-0.027638, 5.386181, 30.566895], [-0.053483, 5.416734, 38.436488], [2.667937, 2.688631, 22.791402], [2.647362, 2.711181, 30.566895], [2.628145, 2.742026, 38.370857], [2.64357, 2.67481, -0.152512], [-0.00951, 5.373656, 26.65547], [-0.038693, 5.400653, 34.487761], [-0.071997, 5.4113, 42.412513], [2.66617, 2.702062, 26.672083], [2.636307, 2.725653, 34.487761], [2.569503, 2.730904, 42.268451], [2.713732, 5.145431, 24.754739], [2.679954, 5.165069, 32.583565], [2.644062, 5.204157, 40.447855], [5.306463, 2.478429, 24.776797], [5.28165, 2.517212, 32.599367], [5.232711, 2.542177, 40.477175], [2.654257, 0.184855, 20.660588], [2.618225, 0.259208, 28.559254], [2.592661, 0.286238, 36.391957], [2.578512, 0.261621, 44.274192], [0.018189, 2.909325, 28.541267], [-0.009036, 2.934095, 36.376155], [-0.056216, 2.947155, 44.296991]]}}, "run_times": ["r²SCAN relaxation of a strained layer in the DFT code, 4 runs (20 atoms): 30 to 81 s each on 16 vCPUs (AMD EPYC, Intel Xeon).", "r²SCAN bands and permittivity of a strained layer in the DFT code, 2 runs (20 atoms): 58 to 189 s each on 16 vCPUs (Intel Xeon).", "r²SCAN, HSE06, dielectric-dependent hybrid and spin–orbit levels of a strained layer in the DFT code, 2 runs (20 atoms): 90 to 102 s each on 16 vCPUs (AMD EPYC, Intel Xeon).", "r²SCAN relaxation of the superlattice (120 atoms): 362 s on 16 vCPUs (Intel Xeon)."]}